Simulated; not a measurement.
{"series": "Capture at the (+3/+2) level of Si_Ga in β-Ga₂O₃, alone and with a neighbouring defect", "what_changes": "the neighbour", "about": "These values are gathered from the members' own records, and the series may have further members that aren't given here. A pair of members is compared in the methods that have both. The methods disagree on it if two put it in opposite orders, each by more than any stated margin, and it's otherwise too close to tell if one is within that margin. Signs are counted likewise. A percentage is null where the mean size is within the margin. Agreement between methods doesn't show that they're right.", "quantities": [{"quantity": "the level above the valence band, in eV", "methods_and_checks": ["DFT, in supercells of 120 to 224 sites, with the screened hybrid HSE06, r²SCAN with 1/ε∞ of exact exchange (DD-r²SCAN), the middle-range hybrid HISS and plain r²SCAN. Each has its own band edges and its own curves, along the line between the two charges' minima. A small v is a vacancy. HSE06's levels passed their lab check, missing 55 measured ones, mostly in Si, Ge and GaN, by 0.13 eV on average (10% of the gap), while HISS's and r²SCAN's failed it. HSE06's differences within a host missed by 0.14 eV, nearly their own mean size, its only three in oxides were about 0.4 eV too shallow, and no gate oxide or silicon nitride was checked."], "members": [{"member": "C_O–Si_Ga", "note": "It lies on site 1 of Ga's 2 kinds (4 O at a mean 1.84 Å in the crystal) and site 1 of O's 3 kinds (3 Ga at a mean 1.91 Å in the crystal). +3 is never the stable charge. +2 is never the stable charge. Its own record has further notes.", "HSE06": 2.24, "DD-r²SCAN": 2.87, "HISS": 2.89, "r²SCAN": 1.28}, {"member": "S_O–Si_Ga", "note": "It lies on site 1 of Ga's 2 kinds (4 O at a mean 1.84 Å in the crystal) and site 1 of O's 3 kinds (3 Ga at a mean 1.91 Å in the crystal). +2 is never the stable charge. Its own record has further notes. The search for starts, in HSE06 or r²SCAN, met a state well under its own lowest S_O–Si_Ga(+3), at this charge or another, in which the host had rearranged further or another defect had formed. That state wasn't taken as a start.", "HSE06": 1.74, "DD-r²SCAN": 2.35, "HISS": 2.48, "r²SCAN": 0.59}], "agreement": {"margin": 0.03, "all methods": {"on_each_member's_sign": {"agree": 2, "disagree": 0}, "on_each_pair's_order": {"agree": 1, "disagree": 0}}, "DD-r²SCAN against HSE06": {"on_each_member's_sign": {"agree": 2, "disagree": 0}, "on_each_pair's_order": {"agree": 1, "disagree": 0}, "mean_difference": 0.62, "mean_absolute_difference_as_percent_of_the_mean_size": 31.2, "mean_absolute_difference_in_changes_between_members_as_percent_of_their_mean_size": 4.0}, "HISS against HSE06": {"on_each_member's_sign": {"agree": 2, "disagree": 0}, "on_each_pair's_order": {"agree": 1, "disagree": 0}, "mean_difference": 0.695, "mean_absolute_difference_as_percent_of_the_mean_size": 34.9, "mean_absolute_difference_in_changes_between_members_as_percent_of_their_mean_size": 18.0}, "r²SCAN against HSE06": {"on_each_member's_sign": {"agree": 2, "disagree": 0}, "on_each_pair's_order": {"agree": 1, "disagree": 0}, "mean_difference": -1.06, "mean_absolute_difference_as_percent_of_the_mean_size": 53.0, "mean_absolute_difference_in_changes_between_members_as_percent_of_their_mean_size": 38.0}}}, {"quantity": "the mean of the two charges' relaxation energies, in eV", "methods_and_checks": ["DFT, in supercells of 120 to 224 sites, with the screened hybrid HSE06, r²SCAN with 1/ε∞ of exact exchange (DD-r²SCAN), the middle-range hybrid HISS and plain r²SCAN. Each has its own band edges and its own curves, along the line between the two charges' minima. A small v is a vacancy. These missed their lab check: 20 in HSE06, mostly in GaN, were too large by 0.17 eV on average (53% of their mean), as an offset and not a factor, though changes within a host were good to 28%."], "members": [{"member": "C_O–Si_Ga", "note": "It lies on site 1 of Ga's 2 kinds (4 O at a mean 1.84 Å in the crystal) and site 1 of O's 3 kinds (3 Ga at a mean 1.91 Å in the crystal). +3 is never the stable charge. +2 is never the stable charge. Its own record has further notes.", "HSE06": 1.36, "DD-r²SCAN": 1.45, "HISS": 1.48, "r²SCAN": 1.27}, {"member": "S_O–Si_Ga", "note": "It lies on site 1 of Ga's 2 kinds (4 O at a mean 1.84 Å in the crystal) and site 1 of O's 3 kinds (3 Ga at a mean 1.91 Å in the crystal). +2 is never the stable charge. Its own record has further notes. HSE06's, DD-r²SCAN's, HISS's and r²SCAN's rest on an extended curve. In r²SCAN the relaxation energy of S_O–Si_Ga(+3) is from a calculated point that the curves leave out, where the carrier has partly spread.", "HSE06": 2.57, "DD-r²SCAN": 2.82, "HISS": 3.02}]}, {"quantity": "the classical barrier to capturing an electron, in eV, where the level is in the gap and the curves give one under 2.5", "methods_and_checks": ["DFT, in supercells of 120 to 224 sites, with the screened hybrid HSE06, r²SCAN with 1/ε∞ of exact exchange (DD-r²SCAN), the middle-range hybrid HISS and plain r²SCAN. Each has its own band edges and its own curves, along the line between the two charges' minima. A small v is a vacancy. These missed their lab check: half of 16 in HSE06 were 0.12 to 2.3 eV where the measured activation energy is under 0.09, so a high one doesn't show that the real capture is slow."], "members": [{"member": "C_O–Si_Ga", "note": "It lies on site 1 of Ga's 2 kinds (4 O at a mean 1.84 Å in the crystal) and site 1 of O's 3 kinds (3 Ga at a mean 1.91 Å in the crystal). +3 is never the stable charge. +2 is never the stable charge. Its own record has further notes. HSE06's, DD-r²SCAN's and r²SCAN's rest on an extended curve.", "HSE06": 0.08, "r²SCAN": 0.05}, {"member": "S_O–Si_Ga", "note": "It lies on site 1 of Ga's 2 kinds (4 O at a mean 1.84 Å in the crystal) and site 1 of O's 3 kinds (3 Ga at a mean 1.91 Å in the crystal). +2 is never the stable charge. Its own record has further notes. HSE06's, DD-r²SCAN's, HISS's and r²SCAN's rest on an extended curve.", "HSE06": 0.0, "DD-r²SCAN": 0.04, "HISS": 0.0, "r²SCAN": 0.0}]}, {"quantity": "the classical barrier to capturing a hole, in eV, where the level is in the gap and the curves give one under 2.5", "methods_and_checks": ["DFT, in supercells of 120 to 224 sites, with the screened hybrid HSE06, r²SCAN with 1/ε∞ of exact exchange (DD-r²SCAN), the middle-range hybrid HISS and plain r²SCAN. Each has its own band edges and its own curves, along the line between the two charges' minima. A small v is a vacancy. These missed their lab check: half of 16 in HSE06 were 0.12 to 2.3 eV where the measured activation energy is under 0.09, so a high one doesn't show that the real capture is slow."], "members": [{"member": "C_O–Si_Ga", "note": "It lies on site 1 of Ga's 2 kinds (4 O at a mean 1.84 Å in the crystal) and site 1 of O's 3 kinds (3 Ga at a mean 1.91 Å in the crystal). +3 is never the stable charge. +2 is never the stable charge. Its own record has further notes.", "r²SCAN": 0.0}, {"member": "S_O–Si_Ga", "note": "It lies on site 1 of Ga's 2 kinds (4 O at a mean 1.84 Å in the crystal) and site 1 of O's 3 kinds (3 Ga at a mean 1.91 Å in the crystal). +2 is never the stable charge. Its own record has further notes.", "DD-r²SCAN": 0.06, "HISS": 0.09}]}]}